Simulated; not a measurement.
{"formula": "TeSeI2", "space_group": "Cm", "property": "refractive index and optical absorption", "method": {"name": "r²SCAN with spin–orbit coupling, by independent particles, with the shift that would give HSE06's gap without the coupling, and without excitons, local fields or phonons", "program": "dft", "known_error": "In our tests it missed 15 measured gaps of compounds of Tl, Pb or Bi by 0.4 eV on average, mostly too low, and eight refractive indices were 4% too high."}, "notes": ["Each transition is smeared by 0.1 eV, which limits how well an onset is placed.", "Local fields would lower the index and the absorption most for light polarised perpendicular to its chains.", "The remaining notes are on the crystal's structure and ground state.", "The ground state's two gaps alone don't show whether spin–orbit coupling has inverted the bands.", "With spin–orbit coupling a gap in r²SCAN+rVV10 is usually too narrow, unless the bands are inverted, so it needn't be nearer the real one than the gap without."], "caution": "The crystal's structure or ground state is in some doubt; see the notes after the results.", "structure": {"cell": {"a": 12.516, "b": 3.999, "c": 6.455, "beta": 112.59}, "sites": [["Te", "2a", 0, 0, 0], ["Se", "2a", 0.4207, 0, 0.7112], ["I", "2a", 0.6359, 0, 0.4054], ["I", "2a", 0.8216, 0, 0.1676]], "relaxed_in": "r²SCAN+rVV10", "starting_structure": "a calculated one from the Alexandria database"}, "values": {"refractive_index_at_long_wavelengths": 3.49, "electronic_permittivity": 12.2, "refractive_index_at_589_nm": 4.25, "refractive_index_at_589_nm_by_polarisation": {"at 53° from c": 3.37, "along b": 3.96, "at 30° from a": 5.22}, "birefringence_at_long_wavelengths": 0.56, "birefringence_at_589_nm": 1.85, "abbe_number": null, "onset_of_direct_absorption_at_1_per_μm_eV": 0.91, "onset_above_band_gap_eV": 0.39, "onset_of_direct_absorption_at_10_per_μm_eV": 1.56, "direct_absorption_at_589_nm_per_μm": 33, "efficiency_of_an_ideal_solar_cell_0.5_μm_thick_by_direct_absorption_percent": 12.1}, "ground_state": {"method": "r²SCAN+rVV10", "program": "dft", "energy_above_hull_meV_per_atom": 72, "magnetic_order": "none"}, "notes_on_the_results": {"notes": ["Every transition is moved up by 0.31 eV, which without the coupling would make the least direct gap 1.09 eV, as in HSE06. The coupling narrows r²SCAN's least direct gap by 0.26 eV, to 0.52 eV, which the shift makes 0.83 eV. It narrows r²SCAN's band gap by 0.23 eV, and the same change turns the 0.75 eV in HSE06 into 0.52 eV.", "The polarisations' onsets lie close together: their spread, from where one reaches 1 per μm to where all do, is 0.03 eV.", "Up to 8 eV, the mean ε₂, smoothed by 0.1 eV, has a peak of 16 at 2.4 eV.", "Light of 589 nm lies above the direct gap, so the index there is the real part of a complex one, which we haven't tested and which can change fast with the wavelength. The mean index doesn't rise from 656 nm to 486, where it is 4.21 and 3.46, so it has no Abbe number.", "Sunlight (AM1.5G) offers 66.1 mA/cm² above the band gap of 0.52 eV, of which a film 500 nm thick on a mirror, with no reflection at its front, absorbs 51.2 by direct transitions. With only the radiative loss of a perfect absorber with that gap, a film's efficiency would be 12.1%.", "Without the coupling, by the same functional and shift, absorption would reach 1 per μm at 1.13 eV, which is 0.38 eV above its band gap of 0.75 eV; at 589 nm the absorption would be 33 per μm and the index 4.44; a film's efficiency would be 18.2%.", "The onsets share the error of HSE06's gap. In our tests on 27 semiconductors to which it gave under 1 eV, HSE06 missed the measured gap by 0.2 eV on average.", "The remaining notes are on the crystal's structure and ground state.", "The crystal's relaxation moved far from the starting structure.", "In r²SCAN+rVV10, a gap as narrow as this crystal's is often half the real one, or less."]}, "run_times": {"this_property": ["r²SCAN single point, 2 runs (4 atoms): 11 s (72 k-points) and 20 s (270 k-points) on 4 vCPUs (Intel Xeon).", "r²SCAN single point with band energies, 3 runs (4 atoms, 160 k-points): from 9 s (bands at 11 k-points) to 36 s (bands at 240 k-points) on 4 vCPUs (Intel Xeon), summing to 62 s.", "HSE06 single point with band energies (4 atoms, 135 k-points, bands at 4 k-points): 28 s on 16 vCPUs (Intel Xeon).", "r²SCAN+SOC single point with band energies (4 atoms, 120 k-points, with a search for the band edges over many further k-points): 34 s on 16 vCPUs (Intel Xeon).", "r²SCAN+SOC single point with independent-particle optics (4 atoms, 240 k-points, 6,480-point k-mesh for the optics, 118 bands): 8.2 min on 16 vCPUs (Intel Xeon).", "r²SCAN single point with independent-particle optics (4 atoms, 240 k-points, 6,480-point k-mesh for the optics, 59 bands): 82 s on 16 vCPUs (Intel Xeon).", "r²SCAN single point with independent-particle optics (4 atoms, 225 k-points, 59 bands, k·p interpolation between the k-points): 64 s on 4 vCPUs (Intel Xeon).", "Together these used 3.0 vCPU-hours."]}}